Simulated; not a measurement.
{"molecule": "MoCp2Br2", "what": "The cross section and rate for the ionisation of dibromobis(cyclopentadienyl)molybdenum by electrons, with its polarisability, in the gas", "formula": "C10H10Br2Mo", "ligands": {"Cp": "cyclopentadienyl"}, "about": "Each species is calculated as one molecule in vacuum, in its lowest form found. Molecules are chosen to fill series, and some have never been made.", "series": ["The ions of MoCp2X2, in the gas", "The ions of MoCpₙBr2, in the gas", "The ions of MoCp2Brₙ, in the gas"], "method": {"structure": "The lowest form found of the neutral, a singlet, from starts that the learned potential OrbMol-v2 proposed. It was relaxed in ωB97X-D3(BJ), in PySCF.", "cross_section": "The binary-encounter-Bethe (BEB) model of Kim and Rudd (Phys. Rev. A 50, 3954), a formula with no fitted constant, on the binding and kinetic energies of Hartree–Fock orbitals from PySCF 2.15.1. Those are in def2-TZVP. The level with the largest share (84%) of the orbital that ωB97X-D3(BJ)'s ion lacks is moved to ωB97M-V's vertical ionisation energy, as is any that lies above that, and the others keep Hartree–Fock's energies, which are often too deep. The rates depend strongly on those levels, so they're rougher than the peak. It's the total over all the ions that a collision gives, but leaves out excitation followed by autoionisation. Orbitals of like energies are listed together. Atoms beyond Ne have that basis uncontracted, and SBKJC core potentials, after Huo and Kim (Chem. Phys. Lett. 319, 576). Ionisation from those cores is left out.", "on_G₀W₀'s_levels": "The same sum, on ωB97X-D3(BJ)'s orbitals in that basis, with their binding energies from PySCF's G₀W₀ (density-fitted, by analytic continuation), and with no level moved. Each estimates a band of the photoelectron spectrum, without spin–orbit coupling, though beyond about 20 eV a real band often breaks up into satellites. Levels that DFT puts deeper than 40 eV only keep DFT's energies, and are marked so. A level's make-up is Löwdin's, in the free atoms' orbitals.", "dipole_and_polarisability": "ωB97M-V without its VV10 term, in PySCF, with all electrons in x2c-TZVPPall and diffuse functions. The polarisability is the electronic part alone, from the dipole in small static fields."}, "checks_against_measurements": ["On 1 measured peak cross section of a transition metal's compound, BEB on Hartree–Fock's levels is off by 0.30 Å² (2.0%), but that is too few to judge. BEB on G₀W₀'s levels is off by 9.7%.", "The rates, and the cross sections away from the peak, aren't checked.", "On 23 measured first photoelectron bands of transition metals' compounds (mostly closed shells), G₀W₀ is off by a mean of 0.25 eV (2.6%) and at most 0.7 eV, which passes the limit of 5% that was set beforehand. Their deeper levels aren't checked.", "On 16 measured polarisabilities (of hydrides, halides, three metallocenes and OsO4), ωB97M-V is off by a mean of 0.31 Å³ (3.6%), which passes the limit of 6% that was set beforehand, as do its trends. It had no case like this one, so this counts as unchecked."], "vertical_ionisation_energy_eV": {"ωB97M-V": 6.9, "PBE0-D3(BJ)": 6.69, "r²SCAN-D4": 6.59, "B2GP-PLYP-D3(BJ)": 6.69}, "Hartree–Fock_orbitals_[binding_eV,kinetic_eV,electrons]": [[8.5, 38.0, 2, "moved to the ionisation energy"], [8.7, 20.5, 2], [8.8, 26.1, 2], [9.1, 22.3, 2], [10.5, 28.6, 2], [10.7, 23.5, 2], [10.9, 29.3, 2], [11.1, 23.1, 2], [11.4, 28.0, 2], [11.6, 31.2, 4], [14.6, 29.5, 2], [15.5, 36.6, 8], [16.3, 33.4, 6], [16.5, 28.1, 2], [16.5, 32.8, 2], [20.4, 26.7, 4], [21.2, 36.3, 6], [21.7, 35.4, 2], [25.7, 14.0, 4], [27.5, 41.4, 8], [33.2, 39.0, 4], [51.9, 49.8, 6], [83.3, 32.9, 2], [307.0, 435.9, 20]], "BEB_cross_section_Å²": {"8 eV": 0.313, "10 eV": 1.59, "12 eV": 4.07, "15 eV": 8.57, "20 eV": 15.7, "30 eV": 25.7, "50 eV": 33.5, "70 eV": 34.7, "100 eV": 33.3, "200 eV": 25.9, "500 eV": 15.0, "1000 eV": 9.03}, "its_peak": {"eV": 68, "Å²": 34.7}, "BEB_rate_coefficient_for_Maxwellian_electrons_m³_per_s": {"kT = 2 eV": {"value": 2.2e-15, "with_the_methods'_highest_and_lowest_ionisation_energies": [2.2e-15, 2.4e-15]}, "kT = 3 eV": {"value": 1.3e-14, "with_the_methods'_highest_and_lowest_ionisation_energies": [1.3e-14, 1.3e-14]}, "kT = 5 eV": {"value": 6.4e-14, "with_the_methods'_highest_and_lowest_ionisation_energies": [6.4e-14, 6.6e-14]}, "kT = 10 eV": {"value": 2.8e-13, "with_the_methods'_highest_and_lowest_ionisation_energies": [2.8e-13, 2.8e-13]}}, "on_G₀W₀'s_levels": {"G₀W₀_levels_[binding_eV,kinetic_eV,electrons,make-up]": [[6.9, 41.4, 2, "53% Mo 4d, 34% Br 4p"], [8.2, 20.5, 2, "95% Br 4p"], [8.4, 25.3, 2, "75% Br 4p, 21% C 2p"], [8.6, 22.0, 2, "88% Br 4p"], [9.7, 25.9, 2, "62% Br 4p, 30% Mo 4d"], [10.0, 23.5, 2, "72% Br 4p"], [10.1, 32.9, 2, "78% C 2p"], [10.3, 20.3, 2, "75% Br 4p"], [10.7, 34.8, 2, "63% C 2p, 27% Mo 4d"], [10.8, 32.6, 4, "55% C 2p, 26% Mo 4d"], [13.3, 31.8, 2, "87% C 2p"], [13.9, 36.9, 8, "77% C 2p"], [14.6, 34.4, 6, "70% C 2p, 24% H 1s"], [14.7, 26.4, 2, "84% C 2p"], [14.9, 34.5, 2, "69% C 2p, 26% H 1s"], [18.3, 27.7, 4, "54% C 2p, 28% H 1s"], [18.7, 36.9, 6, "49% C 2p, 25% C 2s"], [19.0, 35.9, 2, "49% C 2p, 25% C 2s"], [21.8, 14.9, 4, "88% Br 4s"], [23.4, 41.8, 8, "54% C 2s, 29% C 2p"], [27.9, 39.6, 4, "61% C 2s, 24% C 2p"], [45.8, 50.1, 4, "98% Mo 4p", "DFT's"], [46.7, 49.3, 2, "95% Mo 4p", "DFT's"], [73.3, 33.2, 2, "95% Mo 4s", "DFT's"], [280.9, 435.4, 20, "99% C 1s", "DFT's"]], "BEB_cross_section_Å²": {"8 eV": 0.308, "10 eV": 2.12, "12 eV": 5.57, "15 eV": 10.9, "20 eV": 19.5, "30 eV": 31.0, "50 eV": 39.1, "70 eV": 40.1, "100 eV": 38.0, "200 eV": 29.2, "500 eV": 16.8, "1000 eV": 10.1}, "its_peak": {"eV": 65, "Å²": 40.1}, "BEB_rate_coefficient_for_Maxwellian_electrons_m³_per_s": {"kT = 2 eV": 2.9e-15, "kT = 3 eV": 1.6e-14, "kT = 5 eV": 8e-14, "kT = 10 eV": 3.4e-13}, "agreement": "Its first level, at 6.86 eV, is 1% below ωB97M-V's vertical ionisation energy without its spin–orbit shift. Its peak is 16% above that on Hartree–Fock's levels, and its rate at kT = 3 eV is 29% above theirs."}, "in_ωB97M-V": {"dipole_moment_D": 7.74, "mean_polarisability_Å³": 26.9}, "atoms_in_ωB97X-D3(BJ)_Å": "Mo 0.000 0.000 0.000; C 2.115 0.712 -0.750; C 2.293 0.029 0.462; C 1.802 -1.302 0.289; C 1.387 -1.458 -1.077; C 1.561 -0.208 -1.703; H 2.337 1.764 -0.927; H 2.653 0.457 1.394; H 1.751 -2.065 1.062; H 0.977 -2.360 -1.524; H 1.311 0.018 -2.737; C -1.556 0.466 -1.572; C -2.298 0.432 -0.358; C -1.806 1.430 0.506; C -0.745 2.124 -0.145; C -0.625 1.551 -1.453; H -1.722 -0.170 -2.439; H -3.064 -0.296 -0.105; H -2.136 1.593 1.528; H -0.193 2.970 0.259; H 0.036 1.911 -2.237; Br -1.181 -2.233 0.544; Br 0.049 0.205 2.573", "run_times": ["ωB97X-D3(BJ) relaxations of a neutral species, with its vibrations, and its single points in four functionals and with spin–orbit coupling, and its ions at that structure, its Hartree–Fock orbitals and its dipole in small fields, in PySCF (23 atoms): 6,641 s on 16 vCPUs (Intel Xeon).", "ωB97X-D3(BJ) single points of a neutral and its cation, with the neutral's Hartree–Fock orbitals and G0W0 levels, in PySCF (23 atoms): 914 s on 16 vCPUs (AMD EPYC)."]}